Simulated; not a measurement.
{"formula": "CrSbF10", "space_group": "P2_1/c", "property": "dielectric response", "method": {"name": "r²SCAN+U+rVV10 (U = 1 eV on Cr) finite displacements for the vibrations and the Born charges, by forces and Berry phases, and HSE06 perturbation theory for the electronic permittivity, at 0 K, in its magnetic order", "program": "dft", "known_error": "In our tests of this method on magnetic insulators in which HSE06 gave a value, most of them with a U, the electronic permittivity was typically 5% from the measured one (12 crystals, whose mean errors reached 10%), and the static one typically 7% (15, many measured at room temperature, whose mean errors reached 21%), but no tested crystal was made of layers or chains."}, "notes": ["Perturbation theory here doesn't take r²SCAN with spin, so the electronic permittivity is HSE06's, on the same structure.", "The indices and the reflectance, at normal incidence, hold well below the gap and above the vibrations, and the polarisability is by Clausius and Mossotti's relation. A single permittivity is a mean over directions, and the single index and the reflectance follow from the mean electronic permittivity. The principal indices are listed lowest first, and the birefringence is their spread.", "Tensors have x along a and y in the plane of a and b, and a Born tensor is that of the atom at its site's listed position, with a row for each direction of the field. An element's sites are numbered in the structure's order.", "The listed frequencies are harmonic, at Γ and transverse, with each degenerate set given once. Stability away from Γ wasn't calculated.", "The values leave out spin–orbit coupling.", "The remaining notes are on the crystal's structure and ground state.", "In our tests on five chlorides and bromides, the gap in r²SCAN with a U was up to 1.5 eV too narrow. We have tested no fluoride, whose gap may be several eV too narrow.", "r²SCAN+U+rVV10 can choose the wrong magnetic order, or give one to a crystal that really has none."], "caution": "Some of these results are doubtful; see the notes after them.", "values": {"static_permittivity": 4.46, "electronic_permittivity": 2.31, "ionic_permittivity": 2.14, "refractive_index": 1.52, "principal_refractive_indices": [1.517, 1.521, 1.522], "birefringence": 0.005, "reflectance_below_the_gap": 0.043, "electronic_polarisability_Å3_per_formula_unit": 11.2, "static_permittivity_tensor": [[3.58, 0, 0.61], [0, 5.38, 0], [0.61, 0, 4.4]], "electronic_permittivity_tensor": [[2.31, 0, 0], [0, 2.32, 0], [0, 0, 2.3]], "born_charges_e": [{"site": "Cr", "mean": 3.89, "tensor": [[3.89, 0.1, 0.12], [0.06, 3.93, 0.15], [0.11, -0.17, 3.86]]}, {"site": "Sb1", "mean": 4.34, "tensor": [[3.92, 0.43, 0.28], [0.35, 4.77, 0.35], [0.41, 0.66, 4.35]]}, {"site": "Sb2", "mean": 4.33, "tensor": [[3.99, 0.21, 0.38], [0.21, 4.4, 0.81], [0.02, 0.3, 4.6]]}, {"site": "F1", "mean": -0.66, "tensor": [[-1.27, -0.33, 0.12], [-0.32, -0.39, 0.03], [0.17, 0.07, -0.32]]}, {"site": "F2", "mean": -0.85, "tensor": [[-0.63, 0.06, -0.05], [0.01, -0.82, -0.17], [-0.07, -0.19, -1.09]]}, {"site": "F3", "mean": -1.13, "tensor": [[-0.72, -0.47, -0.44], [-0.46, -1.36, -0.75], [-0.37, -0.67, -1.31]]}, {"site": "F4", "mean": -0.82, "tensor": [[-0.76, -0.15, -0.07], [-0.17, -0.99, -0.07], [-0.07, -0.11, -0.72]]}, {"site": "F5", "mean": -1.12, "tensor": [[-0.7, -0.41, -0.37], [-0.42, -1.31, -0.7], [-0.39, -0.72, -1.34]]}, {"site": "F6", "mean": -0.84, "tensor": [[-0.95, -0.13, 0.21], [-0.17, -0.75, 0.04], [0.22, 0.07, -0.81]]}, {"site": "F7", "mean": -0.84, "tensor": [[-1.02, -0.15, 0.09], [-0.19, -0.77, 0.1], [0.11, 0.11, -0.73]]}, {"site": "F8", "mean": -0.65, "tensor": [[-0.27, 0.09, -0.13], [0.06, -0.54, 0.48], [-0.11, 0.47, -1.14]]}, {"site": "F9", "mean": -0.65, "tensor": [[-0.97, -0.39, 0.37], [-0.38, -0.49, 0.2], [0.38, 0.23, -0.5]]}, {"site": "F10", "mean": -0.67, "tensor": [[-0.54, 0.45, -0.16], [0.46, -1.09, 0.27], [-0.19, 0.34, -0.37]]}], "infrared_active_frequencies_cm-1": [43, 44, 48, 55, 56, 60, 65, 73, 77, 80, 91, 115, 118, 122, 125, 138, 138, 143, 145, 156, 156, 157, 161, 169, 170, 199, 201, 205, 208, 224, 228, 236, 238, 244, 244, 245, 250, 253, 258, 262, 264, 279, 283, 295, 297, 298, 301, 318, 319, 323, 323, 348, 349, 364, 370, 510, 511, 533, 543, 682, 685, 689, 689, 696, 702, 706, 712, 714, 716, 784, 792, 801, 803, 826, 827], "permittivity_that_each_adds": [0.01, 0.0, 0.0, 0.01, 0.0, 0.01, 0.0, 0.01, 0.0, 0.0, 0.01, 0.0, 0.09, 0.0, 0.0, 0.08, 0.0, 0.02, 0.03, 0.01, 0.01, 0.02, 0.02, 0.01, 0.03, 0.01, 0.02, 0.31, 0.01, 0.21, 0.01, 0.07, 0.01, 0.05, 0.03, 0.03, 0.03, 0.11, 0.0, 0.04, 0.07, 0.07, 0.0, 0.05, 0.0, 0.01, 0.0, 0.01, 0.02, 0.01, 0.0, 0.04, 0.02, 0.03, 0.0, 0.01, 0.1, 0.13, 0.0, 0.02, 0.02, 0.0, 0.02, 0.03, 0.0, 0.01, 0.0, 0.01, 0.0, 0.04, 0.04, 0.0, 0.01, 0.05, 0.0], "other_optical_frequencies_cm-1": [56, 59, 76, 76, 80, 84, 89, 90, 91, 93, 100, 102, 120, 120, 137, 139, 150, 155, 170, 171, 174, 184, 194, 195, 226, 231, 240, 241, 252, 257, 285, 288, 291, 291, 295, 297, 297, 303, 304, 311, 313, 320, 341, 343, 363, 364, 502, 504, 505, 523, 603, 605, 607, 607, 653, 653, 655, 656, 714, 715, 783, 793, 799, 818, 823, 839], "highest_polar_longitudinal_frequency_cm-1": 862}, "structure": {"cell": {"a": 5.354, "b": 9.859, "c": 11.879, "beta": 99.41}, "sites": [["Cr", "4e", 0.3306, 0.2451, 0.2106], ["Sb", "2a", 0, 0, 0], ["Sb", "2c", 0, 0, 0.5], ["F", "4e", 0.0388, 0.1968, 0.2308], ["F", "4e", 0.0856, 0.5788, 0.6445], ["F", "4e", 0.1296, 0.0856, 0.6482], ["F", "4e", 0.1825, 0.6571, 0.0459], ["F", "4e", 0.2098, 0.159, 0.0546], ["F", "4e", 0.2723, 0.0688, 0.4377], ["F", "4e", 0.2813, 0.5797, 0.453], ["F", "4e", 0.4143, 0.1741, 0.8362], ["F", "4e", 0.4576, 0.6848, 0.8617], ["F", "4e", 0.4919, 0.1012, 0.2504]], "relaxed_in": "r²SCAN+U+rVV10 (U = 1 eV on Cr)", "starting_structure": "a calculated one from the Materials Project"}, "ground_state": {"method": "r²SCAN+U+rVV10", "program": "dft", "energy_above_hull_meV_per_atom": 0, "magnetic_order": "ferromagnetic", "kind_of_order_is_decided_in_this_method": false}, "notes_on_the_results": {"notes": ["Of the 2.14 that the ions add to the mean permittivity, 0.31 comes from the vibration at 205 cm⁻¹ (kinetic energy 80% F and 11% Sb) and 0.21 from that at 224 cm⁻¹ (82% F). The polar vibrations' mean frequency, weighted by what each adds and taken over inverse squares, is 228 cm⁻¹. That leaves out those under 118 cm⁻¹, which together add only 0.05.", "The lowest optical vibration's kinetic energy is 52% F, 38% Sb and 11% Cr, and the highest one's 61% F and 39% Cr.", "Where the gap without exact exchange is narrow or closed, as it is here, HSE06's electronic permittivity can be far off.", "The structure's symmetry forbids piezoelectricity.", "For comparison, the crystal was relaxed again and calculated wholly in PBEsol, with a U of 2.8 eV on Cr, without dispersion forces. Its volume there is 30.0% larger. Its gap on the k-mesh is then 1.14 eV. That gives a mean electronic permittivity of 2.11 and a static one of 3.94, with the lowest vibration at 12 cm⁻¹. That relaxation, and any run in PBEsol with phonons or Berry phases, count in this record's times, but not in its values.", "The remaining notes are on the crystal's structure and ground state.", "The magnetic order is undecided, since the lowest states are too close to rank with confidence."]}, "run_times": {"this_property": ["r²SCAN+U+rVV10 finite-difference Γ-point phonons with their ground state (48 atoms, 40 k-points, spin-polarised): 62 min on 16 vCPUs (AMD EPYC).", "r²SCAN+U+rVV10 single point with Berry-phase polarisation, 73 runs (48 atoms, 112 k-points, spin-polarised): 94 s to 5.8 min each on 16 vCPUs, summing to 4.1 h.", "HSE06 single point (48 atoms, 16 k-points, spin-polarised): 28 min on 16 vCPUs (AMD EPYC).", "HSE06 DFPT permittivity and Born charges with their ground state (48 atoms, 16 k-points, further k-points of its own for the field's response, spin-polarised): 24 min on 32 vCPUs (AMD EPYC).", "PBEsol+U single point, 2 runs (48 atoms, 16 k-points, spin-polarised): 13 to 15 s each on 16 vCPUs (AMD EPYC).", "PBEsol+U search for the lowest filling of the orbitals (48 atoms, 4 k-points, spin-polarised, light settings): 6.5 min on 4 vCPUs (AMD EPYC).", "PBEsol+U relaxation, 3 runs (48 atoms, spin-polarised): from 30 s (16 k-points, 2 steps) to 53 s (16 k-points, 14 steps) on 16 vCPUs (AMD EPYC), summing to 2.2 min.", "PBEsol+U single point with band energies, 2 runs (48 atoms, 54 k-points, spin-polarised): 70 s (bands at 25 k-points) and 1.8 min (bands at 66 k-points) on 16 vCPUs (AMD EPYC).", "PBEsol+U DFPT Γ-point phonons, permittivity and Born charges with their ground state (48 atoms, 45 k-points, further k-points of its own for the field's response, spin-polarised): 57 min on 16 vCPUs (AMD EPYC).", "Together these used 120 vCPU-hours."]}}